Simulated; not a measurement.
{"formula": "ScPdZn4", "space_group": "F-43m", "property": "Bader charges", "method": {"name": "r²SCAN, with Bader's analysis of the density", "program": "our DFT code", "known_error": "In our tests on over 100 crystals, our DFT code's and VASP's mean charges of an element differed by 0.01 e in the median, and by about 0.3 e at most, in perchlorates, where our DFT code's match a calculation with all the electrons."}, "notes": ["A Bader charge is not an oxidation state: in a salt it's usually smaller, and in an alloy it also counts how the atoms share the space.", "Our own script averages the atoms' charges, and gives any maximum of the density on a bond between two like atoms of a non-metal or metalloid to those atoms.", "Electrons between the atoms, as in an electride, count as an atom's unless the density has a maximum there."], "caution": "The crystal's structure or ground state is in some doubt; see the notes after the results.", "structure": {"cell": {"a": 7.109}, "sites": [["Sc", "4a", 0, 0, 0], ["Pd", "4c", 0.25, 0.25, 0.25], ["Zn", "16e", 0.6246, 0.6246, 0.6246]], "relaxed_in": "r²SCAN", "starting_structure": "a calculated one from the Alexandria database"}, "values": {"mean_charges_e": {"Sc": 1.56, "Pd": -0.72, "Zn": -0.21}, "mean_basin_volumes_Å3": {"Sc": 11.3, "Pd": 20.6, "Zn": 14.5}}, "ground_state": {"method": "r²SCAN", "program": "our DFT code", "energy_above_hull_meV_per_atom": 28, "magnetic_order": "ferromagnetic", "kind_of_order_is_decided_in_this_method": false}, "notes_on_the_results": {"notes": ["The remaining notes are on the crystal's structure and ground state.", "The magnetic order is undecided, since the lowest states are too close to rank with confidence. DFT often gives a metal weak moments that the real one lacks, so this one's may not be real."]}, "run_times": {"this_property": ["Our DFT code, r²SCAN single point with Bader charges (6 atoms, 1,024 k-points, spin-polarised): 44 s on 4 vCPUs (AMD EPYC)."]}}